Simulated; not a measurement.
{"formula": "CsPb2Br5", "space_group": "I4/mcm", "property": "relaxed structure and ground state", "method": {"name": "PBEsol", "program": "VASP 6.6.1", "in_general": "The crystal is relaxed with density functional theory in VASP, a plane-wave PAW code, using PBEsol, a GGA functional, with spin. DFT starts from a learned potential's guess (PET-MAD or PET-OMat) where that lies near the starting structure, and from the starting structure too where the guess goes far. A few collinear magnetic orders are tried wherever a moment survives, and the relaxation keeps the starting symmetry unless such an order lowers it. All this is at 0 K, for perfectly ordered crystals, without zero-point energy, spin–orbit coupling, a Hubbard U or long-range dispersion forces. VASP gives the energies, forces and stresses, and our own optimiser moves the atoms and the cell, with the stress corrected for the finite cutoff.", "caveats": ["Spin–orbit coupling, which is left out, may narrow this gap. In our tests on 186 insulators with lead, pooled over methods from PBE and r²SCAN to hybrids and G₀W₀, it took 0.3 eV off the gap in the median, and up to 1.4."]}, "structure": {"cell": {"a": 8.377, "c": 15.254}, "sites": [["Cs", "4a", 0, 0, 0.25], ["Pb", "8h", 0.1633, 0.6633, 0], ["Br", "4c", 0, 0, 0], ["Br", "16l", 0.1519, 0.6519, 0.3726]], "relaxed_in": "PBEsol", "starting_structure": "a calculated one from the Materials Project", "before_relaxation": {"space_group": "I4/mcm", "cell": {"a": 8.537, "c": 15.586}, "sites": [["Cs", "4a", 0, 0, 0.25], ["Pb", "8h", 0.1674, 0.6674, 0], ["Br", "4c", 0, 0, 0], ["Br", "16l", 0.1538, 0.6538, 0.3736]]}}, "values": {"volume_Å3_per_atom": 33.45, "density_g_per_cm3": 5.87, "formation_energy_eV_per_atom": -1.153, "band_gap_eV": 3.0, "least_direct_gap_eV": 3.22, "magnetic_order": "none"}, "notes_on_the_results": {"notes": ["Relaxed CsPb₂Br₅: space group I4/mcm, 16 atoms in the primitive cell, 33.45 Å³ per atom, 5.87 g/cm³", "Neighbours: Cs has 10 Br (8 at 3.69 and 2 at 3.81 Å). Pb has 8 Br (2 at 2.93, 2 at 3.14 and 4 at 3.28 Å). Br1 has 4 Pb at 3.14 Å and 2 Cs at 3.81 Å. Br2 has 3 Pb (1 at 2.93 and 2 at 3.28 Å) and 2 Cs at 3.69 Å. The shortest Pb–Pb distance is 3.87 Å.", "Formation energy: −1.153 eV per atom, from bcc Cs (space group Im-3m), fcc Pb (space group Fm-3m) and solid Br₂ (space group Cmce).", "Magnetism: no moments survive from a start with parallel spins.", "Band gap (PBEsol): 3.00 eV, indirect, from a point near k = (0.5, 0, 0.03) to the zone-boundary point k = (0, 0, 1). The least direct gap is 3.22 eV, at the zone-boundary point k = (0, 0, 1). Spin–orbit coupling, which is left out, may narrow this gap. In our tests on 186 insulators with lead, pooled over methods from PBE and r²SCAN to hybrids and G₀W₀, it took 0.3 eV off the gap in the median, and up to 1.4. Here k is in the reciprocal axes of the conventional cell."]}, "run_times": {"this_calculation": ["The learned potential PET-MAD, first guess at the structure, which DFT may not use (16 atoms): 8 s on 4 vCPUs (AMD EPYC).", "VASP, PBEsol single point, 2 runs (16 atoms): 63 s (36 k-points) and 72 s (16 k-points, spin-polarised, light settings) on 32 vCPUs (AMD EPYC).", "The learned potential PET-OMat, finite-difference Hessian to precondition DFT's relaxation (16 atoms): 13 s on 4 vCPUs (AMD EPYC).", "VASP, PBEsol relaxation (16 atoms, 16 k-points, 5 steps): 4.2 min on 32 vCPUs (AMD EPYC).", "VASP, PBEsol single point with band energies (16 atoms, 16 k-points, bands at 69 k-points): 3.2 min on 32 vCPUs (AMD EPYC).", "Together these used 5.2 vCPU-hours."]}}